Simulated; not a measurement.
{"formula": "Sr2Ni5Cu12", "space_group": "R-3m", "property": "electric field gradients and quadrupole couplings", "method": {"name": "r²SCAN", "program": "our DFT code", "known_error": "In our tests on 74 crystals, none a known magnet or with a U, 83 quadrupole couplings lay typically 10% from the measured ones, but small ones can be far off, and in four salts with nearly degenerate d orbitals Fe's Mössbauer splittings were mostly 1.6 to 3 times too large."}, "notes": ["The gradients are for atoms at rest. Vzz is the tensor's principal value of largest size. A coupling is the size of eQVzz/h, for the isotope's tabulated quadrupole moment Q (Stone, IAEA, INDC(NDS)-0833, 2021). A site's number counts its element's sites in the structure's order.", "The gradients are those of the magnetic state, whose order, uneven filling of the orbitals or slight distortion can give a site a gradient or an asymmetry that the structure's symmetry forbids. Where it makes a site's atoms differ, the largest is given. An NQR line leaves out the hyperfine field of that order, which would split it."], "caution": "Some of these results are doubtful; see the notes after them.", "values": {"sites": {"Sr": {"Vzz_1e21_V_per_m2": 1.16, "asymmetry": 0.0, "isotope": "87Sr", "quadrupole_coupling_size_MHz": 8.58, "highest_NQR_line_MHz": 1.43}, "Ni1": {"Vzz_1e21_V_per_m2": 0.65, "asymmetry": 0.0, "isotope": "61Ni", "quadrupole_coupling_size_MHz": 2.55, "highest_NQR_line_MHz": 1.27}, "Ni2": {"Vzz_1e21_V_per_m2": -2.05, "asymmetry": 0.98, "isotope": "61Ni", "quadrupole_coupling_size_MHz": 8.02, "highest_NQR_line_MHz": 4.61}, "Cu1": {"Vzz_1e21_V_per_m2": -3.41, "asymmetry": 0.34, "Vzz_axis": "at 20° to its shortest bond (to Ni)", "isotope": "63Cu", "quadrupole_coupling_size_MHz": 18.1, "highest_NQR_line_MHz": 9.24}, "Cu2": {"Vzz_1e21_V_per_m2": -4.03, "asymmetry": 0.74, "Vzz_axis": "at right angles to c", "isotope": "63Cu", "quadrupole_coupling_size_MHz": 21.4, "highest_NQR_line_MHz": 11.7}}}, "structure": {"cell": {"a": 8.512, "c": 12.374}, "sites": [["Sr", "6c", 0, 0, 0.3408], ["Ni", "6c", 0, 0, 0.095], ["Ni", "9d", 0.5, 0, 0.5], ["Cu", "18f", 0.2851, 0, 0], ["Cu", "18h", 0.161, 0.839, 0.1766]], "relaxed_in": "r²SCAN", "starting_structure": "a calculated one from the Alexandria database"}, "ground_state": {"method": "r²SCAN", "program": "our DFT code", "energy_above_hull_meV_per_atom": 28, "magnetic_order": "ferromagnetic"}, "notes_on_the_results": {"notes": ["By Löwdin's projections, Cu1's d orbitals hold 9.78 electrons, and dxy + dx²−y² − (dxz + dyz)/2 − dz² is +0.02, with z along the axis of Vzz; Cu2's d orbitals hold 9.76 electrons, and dxy + dx²−y² − (dxz + dyz)/2 − dz² is +0.03, with z along the axis of Vzz. These counts move charge from anions to cations, so they compare only between sites with like neighbours, and to about 0.03 electron. A positive imbalance makes Vzz more positive, but uneven p orbitals, which aren't counted, often outweigh it.", "The gradient at Ni1 and Ni2 is less sure than the known error says. In our repeats of gradients over 0.3 × 10²¹ V/m² that passed our other checks, our DFT code's and VASP's sizes differed by over a quarter at 17 of 48 sites of Ni and 12 of 44 of Ir, against 4% of all others.", "At Sr, Ni1 and Ni2, a coarser mesh of k-points may change the gradient by up to a quarter, or by 0.04 × 10²¹ V/m² where it is small.", "Where the asymmetry is near 1, Vzz's sign and axis say little.", "The remaining notes are on the crystal's structure and ground state.", "DFT often gives a metal weak moments that the real one lacks, so this one's may not be real."]}, "run_times": {"this_property": ["Our DFT code, r²SCAN single point with electric field gradients, 2 runs (19 atoms, spin-polarised): 1.8 min (400 k-points) and 3.3 min (864 k-points) on 16 vCPUs (Intel Xeon).", "Our DFT code, r²SCAN single point (19 atoms, 400 k-points, spin-polarised): 1.8 min on 16 vCPUs (Intel Xeon).", "Together these used 1.8 vCPU-hours."]}}